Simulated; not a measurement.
{"formula": "KLi2AsSe4", "space_group": "I-42m", "property": "point defect", "of": {"defect": "Si on As's site"}, "method": {"name": "HSE06 supercell at one k-point, with the atoms held where r²SCAN+rVV10 left them after a search in PBEsol, and corrected for its size", "program": "VASP 6.6.1, with our DFT code for the band gap and the permittivities, and pydefect 0.10.1 for the correction", "known_error": "Only two deep acceptors' levels were checked, which were 0.06 and 0.13 eV deeper than measured; it binds localised holes less deeply than our study in r²SCAN, by up to 2 eV in the widest gaps."}, "notes": ["Charges from +3 to −1 were calculated, in a supercell of 48 atoms whose images lie 10.9 Å apart. There, at one mean-value k-point, away from Γ, VASP relaxed 18 defect structures with PBEsol, and then, with r²SCAN+rVV10, the best at each charge that the defect held. A relaxation stops, often at its first step in the second functional, once it is predicted to gain under 4 meV more in the first or 8 meV in the second, and that gain is counted. One that runs out of steps may have up to 50 meV left. The size correction (after Kumagai and Oba) uses a static permittivity of 7.4 to 8.5 by axis.", "This Si has no valence electron left to give once the defect's charge is −1, so at +1 the further holes are on the host's atoms. Only the nearest neighbours are listed, so longer bonds may be left out.", "The remaining notes are on the crystal's structure and ground state.", "The gap in r²SCAN+rVV10 is typically 20 to 30% too narrow, by our tests."], "caution": "Some of these results are doubtful; see the notes after them.", "values": {"host_band_gap_eV": 1.79, "stable_charges": null, "transition_levels": [{"charges": "+1/0", "above_valence_band_eV": null, "below_conduction_band_eV": null}, {"charges": "0/-1", "above_valence_band_eV": null, "below_conduction_band_eV": null}]}, "structure": {"cell": {"a": 6.912, "c": 8.443}, "sites": [["K", "2a", 0, 0, 0], ["Li", "4d", 0, 0.5, 0.25], ["As", "2b", 0, 0, 0.5], ["Se", "8i", 0.1954, 0.1954, 0.343]], "relaxed_in": "r²SCAN+rVV10", "starting_structure": "a calculated one from the Alexandria database"}, "ground_state": {"method": "r²SCAN+rVV10", "program": "our DFT code", "energy_above_hull_meV_per_atom": 0, "magnetic_order": "none"}, "notes_on_the_results": {"notes": ["VASP then ran HSE06 on four of the defect's structures and on the perfect cell, with the atoms held. Those are the states that were stable in r²SCAN or might become so, and the hybrid hasn't tested any other charge. The valence-band top is the perfect cell's highest level, moved by r²SCAN's step from its k-point to the true top, and the gap of 1.8 eV is HSE06's by our DFT code.", "As the Fermi level rises through the gap, the defect's charge seems to go from +1 to 0, then −1. (+1/0) isn't settled: at a charge of 0, the study in r²SCAN, with self-interaction taken out, traps its hole, and the hybrid binds it less than that study does, and by under 0.6 eV if at all, on a structure from that study. The charge of +1 may not be stable at all, since the state at a charge of 0 may lie lower. (0/−1) isn't settled: at a charge of 0, the study in r²SCAN, with self-interaction taken out, traps its hole, and the hybrid binds it less than that study does, and by under 0.6 eV if at all, on a structure from that study. Whatever that state's energy, the charges +1 and −1 cross 0.56 eV above the valence-band top and 1.23 eV below the conduction-band bottom, so the acceptor level is at least that deep.", "Counting from the valence-band top, the study from r²SCAN+rVV10's energies, in the same gap, has (0/−1) at 0.91 eV. That study's energy at a charge of 0 isn't plain r²SCAN's, whose self-interaction tends to spread a carrier. The trapped hole's energy is taken from its orbital, as calculated in the same structure without that carrier.", "At a charge of −1, it has 4 Se at 2.26 Å, where As had 4 Se at 2.32 Å. At a charge of +1, it has 4 Se at 2.20 to 2.35 Å, where As had 4 Se at 2.32 Å, and lies 0.3 Å off the site, and one Se atom has moved 1.4 Å off its site, and two Se have formed a bond of 2.52 Å.", "With self-interaction taken out, the study in r²SCAN traps a hole 0.91 eV from the valence-band top, at a charge of 0. Methods can differ by half an eV or more on such a carrier, even on one structure.", "These further numbers aren't settled. A state at a charge of 0 isn't counted, since a carrier is bound less than in r²SCAN with its self-interaction taken out. If it is counted, then by HSE06's own states, at +1, 0 and −1, (+1/0) lies 0.54 eV above the valence-band top, and (0/−1) lies 0.57 eV above the valence-band top.", "No starting structure put a second hole into the first one's distortion, so a state with two may lie lower than any here, which would deepen its level or add one."]}, "run_times": {"this_property": ["Our DFT code, r²SCAN single point, 2 runs (8 atoms): 10 s (75 k-points) and 16 s (192 k-points) on 4 vCPUs (Intel Xeon).", "Our DFT code, r²SCAN single point with band energies, 3 runs (8 atoms): from 10 s (75 k-points, bands at 10 k-points) to 20 s (75 k-points, bands at 59 k-points) on 4 vCPUs (Intel Xeon), summing to 47 s.", "Our DFT code, HSE06 single point with band energies (8 atoms, 5×5×5 k-mesh, bands at 1 k-point): 72 s on 16 vCPUs (Intel Xeon).", "Our DFT code, r²SCAN DFPT Γ-point phonons, permittivity and Born charges with their ground state (8 atoms, 5×5×5 k-mesh, further k-points of its own for the field's response): 17 s on 16 vCPUs (AMD EPYC).", "pydefect, finite-size charge corrections, 27 runs: 2 to 3 s each on 4 vCPUs, summing to 57 s.", "Its runs, timed or not, include those on the perfect crystal, and the semilocal search for the defect's structures."]}}